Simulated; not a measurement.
{"guest": "H", "face": "NiAl(100)", "about": "H in place of Ni, from the face inwards. That bears on whether it gathers at the face of a growing film of NiAl, or is buried in it. The face was cut from the crystal with a = 2.88 Å, with Al outermost.", "method": "Plane-wave PAW DFT in VASP 6.6.1, with its usual datasets at 450 eV. rev-vdW-DF2 made the structures, from the proposals of the learned potential PET-MAD. RPBE, BEEF-vdW and r²SCAN+rVV10 are single points on those, with all lengths scaled to each one's own lattice. The face is an ideal one, in a small cell with no other defect, and energies are electronic unless they say otherwise. The slab is Al40Ni32, 11.5 Å thick with its lowest 24 atoms held, in a cell of 0.66 nm² by 25 Å. Its k-mesh is 3×3 for structures and 4×4 shifted for energies, which are extrapolated from a Gaussian smearing of 0.2 eV, and have a dipole correction. The slab's runs have no spin, and each state was tested for a magnet from one start in rev-vdW-DF2. Against rev-vdW-DF2's, lengths are +1.3% in RPBE, +0.7% in BEEF-vdW, -0.7% in r²SCAN+rVV10. The guest is counted from ½ H2, in the gas, and the atom that it replaces from ferromagnetic solid Ni, which needn't be in equilibrium with this compound.", "search": "One Ni atom was replaced in each of 2 of its planes. At each site, PET-MAD relaxed 32 starts up to 1.5 Å off the site, and DFT the lowest one or two that stayed within 2.4 Å of it and left the other atoms on theirs. Any structure in which whole planes of the film had slid was set aside, even if lower, since these values are for the unfaulted film. The guest may be lower between the atoms, on top of the face, or where a neighbour has filled the site, none of which is sought here, and nor is any barrier.", "known_errors": ["Our check against measurements, mostly quoted ones, had only lone atoms in pure metals, with no halogen and only two on a lattice site. It added the interstitials' zero-point energies. For the deepest H's energy against the enthalpy of solution in the bulk, in 14 cases (H), rev-vdW-DF2 was off by a mean 0.11 eV (24% of their mean size), and by 21% in the changes between them, which met our mark. The first figure is 42% in RPBE, 52% in BEEF-vdW and 23% in r²SCAN+rVV10. For the face's state against the deepest, beside the enthalpy of segregation, in 15 cases (C, S, Si and H), rev-vdW-DF2 was off by a mean 0.29 eV (23% of their mean size), and by 56% in the changes between them, which missed our mark. The first figure is 25% in RPBE, 25% in BEEF-vdW and 30% in r²SCAN+rVV10. Those on a lattice site were off by 0.70 eV (50%) and 0.75 eV (79%), against measurements that we had marked beforehand as weak.", "In random samples, the differences between a case's states and tops moved by a mean 0.01 eV (1% of their mean size) and at most 0.10 eV, in 174 cases, with two more k-points each way in rev-vdW-DF2. Lone atoms' formation energies then moved by a mean 0.01 eV (1% of their mean size) and at most 0.14 eV, in 171 cases. The Bader charges' grid wasn't tested.", "Our DFT code, a second code with its own datasets, differed on the energies between states and tops by a mean 0.02 eV (1% of their mean size) and at most 0.14 eV, in 122 cases, and in r²SCAN+rVV10 by a mean 0.02 eV (1% of their mean size) and at most 0.15 eV, in 122 cases. It didn't repeat the formation energies.", "On lattice sites, a larger slab moved those differences in rev-vdW-DF2 by a mean 0.11 eV (13% of their mean size) and at most 0.53 eV, in 18 cases, and the formation energies by a mean 0.09 eV (5% of their mean size) and at most 0.59 eV, in 20 cases.", "Between the atoms, a larger slab moved those differences in rev-vdW-DF2 by a mean 0.08 eV (4% of their mean size) and at most 0.37 eV, in 9 cases, and the formation energies by a mean 0.05 eV (4% of their mean size) and at most 0.20 eV, in 9 cases.", "With three times the starts, on the same potential, 1 of 119 states and 1 of 15 tops were new or over 0.05 eV lower."], "sites": [{"site_under_the_outermost_atoms_Å": 1.4, "the_guest_lies": "at the side of the vacancy, whose own cost these energies include", "formation_energy_eV": {"rev-vdW-DF2": 1.29, "RPBE": 1.42, "BEEF-vdW": 1.58, "r²SCAN+rVV10": 1.39, "range": "0.29 eV, 20% of their mean size", "signs": "agree"}, "energy_over_that_at_4.3_Å_eV": {"rev-vdW-DF2": -0.27, "RPBE": -0.26, "BEEF-vdW": -0.29, "r²SCAN+rVV10": -0.23, "range": "0.06 eV, 23% of their mean size", "signs": "agree"}, "in_rev-vdW-DF2": {"move_off_the_site_Å": 1.22, "height_over_the_clean_face's_outermost_atoms_Å": -1.34, "nearest_neighbours_Å": {"Ni": [1.57]}, "bader_charge_e": -0.64, "largest_move_of_a_film_atom_Å": 0.2, "it_and_its_neighbours_Å": "H 0.00 0.00 -1.34; Ni 1.11 1.11 -1.38"}}, {"site_under_the_outermost_atoms_Å": 4.3, "the_guest_lies": "at the side of the vacancy, whose own cost these energies include", "formation_energy_eV": {"rev-vdW-DF2": 1.56, "RPBE": 1.68, "BEEF-vdW": 1.87, "r²SCAN+rVV10": 1.62, "range": "0.31 eV, 18% of their mean size", "signs": "agree"}, "in_rev-vdW-DF2": {"move_off_the_site_Å": 1.26, "height_over_the_clean_face's_outermost_atoms_Å": -5.56, "nearest_neighbours_Å": {"Ni": [1.57]}, "bader_charge_e": -0.65, "largest_move_of_a_film_atom_Å": 0.08, "it_and_its_neighbours_Å": "H 0.00 0.00 -5.56; Ni 0.00 0.00 -7.13"}}], "doubts": ["Some of these results are doubtful; see the notes after them."], "notes_on_the_results": {"doubts": ["The clean slab may be a magnet, as its test with spin gave no usable energy.", "The state at 1.4 Å isn't the lowest that was found. A structure with the guest over 2.4 Å from the site lies 0.71 eV lower, in rev-vdW-DF2 on the structures' mesh, and such structures weren't sought for themselves.", "The state at 4.3 Å may be a magnet, as its test with spin gave no usable energy."]}, "run_times": ["rev-vdW-DF2 single points on a crystal at several volumes in VASP, 2 runs (1 to 2 atoms): 356 to 381 s each on 16 vCPUs (AMD EPYC).", "RPBE single points on a crystal at several volumes in VASP, 2 runs (1 to 2 atoms): 28 to 41 s each on 16 vCPUs (AMD EPYC).", "BEEF-vdW single points on a crystal at several volumes in VASP, 2 runs (1 to 2 atoms): 380 to 385 s each on 16 vCPUs (AMD EPYC).", "r²SCAN+rVV10 single points on a crystal at several volumes in VASP, 2 runs (1 to 2 atoms): 86 to 106 s each on 16 vCPUs (AMD EPYC).", "a search with the learned potential PET-MAD, 3 runs (72 atoms): 45 to 60 s each on 16 vCPUs (Intel Xeon).", "rev-vdW-DF2 relaxation of a slab in VASP, with the learned potential PET-MAD choosing the steps, 7 runs (72 atoms): 341 to 1,067 s each on 16 vCPUs (AMD EPYC, Intel Xeon).", "rev-vdW-DF2 single point on a slab in VASP, with Bader's charges by critic2, 7 runs (72 atoms): 370 to 855 s each on 16 vCPUs (AMD EPYC, Intel Xeon).", "RPBE, BEEF-vdW and r²SCAN+rVV10 single points on a slab in VASP, 3 runs (72 atoms): 2,121 to 2,336 s each on 16 vCPUs (AMD EPYC, Intel Xeon).", "rev-vdW-DF2 test for spin in VASP, 3 runs (72 atoms): 4,580 to 10,813 s each on 16 vCPUs (AMD EPYC, Intel Xeon).", "rev-vdW-DF2 relaxation of a molecule, and its single points in four functionals, in VASP (2 atoms): 132 s on 16 vCPUs (AMD EPYC)."]}